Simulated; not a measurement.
{"formula": "PbWO4", "space_group": "I4_1/a", "property": "orbital make-up of the electronic states", "method": {"name": "r²SCAN, with Löwdin's projections of the states", "program": "our DFT code", "known_error": "In our tests on 61 crystals, our DFT code and VASP agreed within 0.05 eV on a centre and 1 point on a share nine times in ten, but another choice of orbitals often changes a share by 10 to 60% of itself, and typically moves a centre by 0.1 eV, or by 0.3 for an early metal's d and 0.7 for a metal's p."}, "notes": ["Our DFT code projects the states on free atoms' orbitals, made orthogonal by Löwdin's method, and our own script averages over energy, so counts and shares are approximate.", "A shell's centre is the mean energy of the middle 80% of its filled states, over all its element's atoms, and its marks are the means around their 10% and 90% points. Its count includes its share of the bonds, so a formally empty shell has one too.", "What a shell has below the lowest energy that is counted, as in the 2s bands of N, O and F, is left out, so its count can be short.", "Energies are from the valence-band top, and states are counted down to −12 eV, or −17 for Pb 6s. A shell may have gaps between its marks, so its centre is a mean and needn't be a level. Weight in a distant band can pull a mark far out, and the centre too.", "The shares of the highest filled and the lowest empty state are means over any states that are degenerate with them. Those within 0.3 eV can differ, since a flatter band nearby can outweigh that state.", "The rest of the states lies in shells that aren't named, such as most elements' outer s, or in no orbital, as between the atoms. Most metals' empty p shells aren't projected on, so their neighbours' counts and shares take in part of that weight.", "These states are calculated without spin–orbit coupling, which would split Pb 6p and W 5d.", "The remaining notes are on the crystal's structure and ground state.", "In a wide-gap oxide of Ti, V, Nb, Ta, Mo or W, the gap in r²SCAN is typically 0 to 15% below the measured edge of absorption, by our tests.", "With spin–orbit coupling a gap in r²SCAN is usually too narrow, so it needn't be nearer the real one than the gap without."], "values": {"filled_shells": {"Pb 6s": {"electrons_per_atom": 1.9, "centre_eV": -5.09, "lower_mark_eV": -7.0, "upper_mark_eV": -0.5}, "Pb 6p": {"electrons_per_atom": 0.8, "centre_eV": -3.77, "lower_mark_eV": -5.2, "upper_mark_eV": -1.7}, "W 5d": {"electrons_per_atom": 3.2, "centre_eV": -4.18, "lower_mark_eV": -5.3, "upper_mark_eV": -2.9}, "O 2p": {"electrons_per_atom": 4.8, "centre_eV": -2.7, "lower_mark_eV": -4.9, "upper_mark_eV": -1.0}}, "shares_within_0.3_eV_of_the_valence_band_top_percent": {"O 2p": 70, "Pb 6s": 25, "W 5d": 2, "Pb 6p": 1, "the rest": 2}, "shares_within_0.3_eV_of_the_conduction_band_bottom_percent": {"W 5d": 52, "Pb 6p": 27, "O 2p": 16, "the rest": 5}, "shares_of_the_highest_filled_state_percent": {"O 2p": 71, "Pb 6s": 27, "the rest": 2}, "shares_of_the_lowest_empty_state_percent": {"W 5d": 52, "Pb 6p": 31, "O 2p": 12, "the rest": 5}}, "structure": {"origin_choice": 2, "cell": {"a": 5.481, "c": 12.03}, "sites": [["Pb", "4a", 0, 0.25, 0.125], ["W", "4b", 0, 0.25, 0.625], ["O", "16f", 0.1412, 0.0182, 0.7073]], "relaxed_in": "r²SCAN", "starting_structure": "a measured one from the Crystallography Open Database"}, "ground_state": {"method": "r²SCAN", "program": "our DFT code", "energy_above_hull_meV_per_atom": 0, "magnetic_order": "none"}, "run_times": {"this_property": ["Our DFT code, r²SCAN single point with density of states (12 atoms, 5×5×5 k-mesh, 11×11×11 k-mesh for the density of states): 13 s on 16 vCPUs (AMD EPYC)."]}}